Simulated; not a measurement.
{"formula": "NaNbTe2", "space_group": "P6_3/mmc", "property": "relaxed structure and formation energy", "method": {"name": "r²SCAN+rVV10", "program": "dft"}, "notes": ["A learned potential took the relaxation's first steps, and DFT finished it. No distortion of lower symmetry was looked for, except any that an order of spins or orbitals brings, so the crystal may be unstable against one.", "The values with spin–orbit coupling rest on a further run, with no atom moved. All the others leave it out.", "The hull is built from a list of measured and predicted phases of these elements, in the same method. Most of those were relaxed by a learned potential and then loosely by DFT, which in a few left the potential's cell as it was.", "In our tests the cohesive energies of 22 transition metals missed by 0.4 eV per atom on average, and a compound carries its elements' errors in proportion.", "The formation energy is relative to bcc Na, bcc Nb and trigonal Te.", "Our list of phases has no other structure of this formula, so none was compared.", "Without spin–orbit coupling, a narrow gap in r²SCAN+rVV10 of a compound of Sb, Te, Hg or Tl can be too wide as well as too narrow."], "caution": "Some of these results are doubtful; see the notes after them.", "structure": {"cell": {"a": 3.801, "c": 16.023}, "sites": [["Na", "2a", 0, 0, 0], ["Nb", "2b", 0, 0, 0.25], ["Te", "4f", "1/3", "2/3", 0.1401]], "relaxed_in": "r²SCAN+rVV10", "before_relaxation": {"source": "a calculated one from the Alexandria database", "space_group": "P6_3/mmc", "cell": {"a": 3.823, "c": 16.309}, "sites": [["Na", "2a", 0, 0, 0], ["Nb", "2b", 0, 0, 0.25], ["Te", "4f", "1/3", "2/3", 0.1414]]}}, "values": {"formation_energy_eV_per_atom": -0.766, "energy_above_hull_meV_per_atom": 4, "cohesive_energy_eV_per_atom": 3.99, "band_gap_eV": 0.62, "gap_is_direct": false, "least_direct_gap_eV": 1.0, "density_g_per_cm3": 6.15, "volume_Å3_per_atom": 25.06, "magnetic_order": "none", "formation_energy_with_spin_orbit_eV_per_atom": -0.758, "band_gap_with_spin_orbit_eV": 0.61, "least_direct_gap_with_spin_orbit_eV": 0.9, "dimensions_of_bonding": 3, "is_polar": false, "nearest_neighbours_Å": {"Nb–Te": 2.81, "Na–Te": 3.14}, "neighbours": {"Na": "6 Te at 3.14 Å", "Nb": "6 Te at 2.81 Å [NbTe₆ trigonal prism]", "Te": "3 Nb at 2.81 Å and 3 Na at 3.14 Å"}, "shortest_distances_of_other_pairs_Å": {"Na–Na": 3.8, "Nb–Nb": 3.8}, "lowest_mixture_of_other_formulas": [{"formula": "Na2Nb3Te6", "space_group": "P6_322", "share_of_atoms": 0.458, "formation_energy_eV_per_atom": -0.721, "structure_is_from": "our own calculations"}, {"formula": "Nb3Te4", "space_group": "P6_3/m", "share_of_atoms": 0.292, "formation_energy_eV_per_atom": -0.561, "structure_is_from": "the Materials Project"}, {"formula": "Na2Te", "space_group": "Fm-3m", "share_of_atoms": 0.25, "formation_energy_eV_per_atom": -1.104, "structure_is_from": "the Materials Project"}], "energy_above_that_mixture_meV_per_atom": 4}, "notes_on_the_results": {"notes": ["With a gap as narrow as this crystal's, r²SCAN+rVV10 can put the wrong valley lowest, as it does in Ge.", "Through its 6 Te, Na shares faces with 2 Nb, edges with 6 Na, and corners with 12 Nb. Through its 6 Te, Nb shares faces with 2 Na, edges with 6 Nb, and corners with 12 Na.", "The relaxed crystal is itself among the listed phases, one built by analogy with a form of NaNbSe₂.", "No moments survive from a start with parallel spins.", "The band gap is indirect, from Γ to a point near k = (0.18, 0.18, 0). The least direct gap lies at H. Here k is in the reciprocal axes of the conventional cell."], "on_the_method": {"known_error": "On compounds with a large volume per atom in our tests, it missed measured formation enthalpies by 0.06 eV per atom and volumes by 1.7% on average. Its competing phases and elements may have used any of our builds. Put on one zero, their energies agreed within 0.13 meV per atom in nine of ten, but about one magnetic run in fifty ended in another state."}}, "run_times": {"relaxation_and_ground_state": ["The learned potential PET-MAD, first guess at the structure, which DFT may not use (8 atoms): 17 s on 4 vCPUs (AMD EPYC).", "r²SCAN+rVV10 single point, 4 runs (8 atoms): from 7 s (98 k-points) to 23 s (72 k-points, spin-polarised) on 4 vCPUs (Intel Xeon), summing to 56 s.", "r²SCAN+rVV10 relaxation (8 atoms, 128 k-points, 6 steps): 17 s on 4 vCPUs (Intel Xeon).", "r²SCAN+rVV10 single point with band energies, 3 runs (8 atoms, 128 k-points): from 17 s (bands at 79 k-points) to 24 s (bands at 34 k-points) on 4 vCPUs (Intel Xeon), summing to 62 s.", "r²SCAN+rVV10+SOC single point with band energies (8 atoms, 98 k-points, bands at 11 k-points): 13 s on 16 vCPUs (Intel Xeon).", "Together these used 14 vCPU-minutes."]}}